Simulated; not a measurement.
{"formula": "Ba3In4Bi4", "space_group": "Immm", "property": "electric field gradients and quadrupole couplings", "method": {"name": "r²SCAN+rVV10", "program": "dft", "known_error": "In our tests on 74 crystals, 83 quadrupole couplings of various elements lay typically 10% from the measured ones, and within 25% four times in five, though small ones can be far off."}, "notes": ["The gradients are for atoms at rest. Vzz is the tensor's principal value of largest size. A coupling is the size of eQVzz/h, for the isotope's tabulated quadrupole moment Q (Stone, IAEA, INDC(NDS)-0833, 2021, and for Bi arXiv:2503.19488). A site's number counts its element's sites in the structure's order. The gradients are calculated with harder PAW data than usual, which can change the gradients at elements other than Bi by about a tenth.", "Spin–orbit coupling is left out, which can move the gradients at and beside In and Bi. In our tests it moved some heavy elements' by next to nothing, and Bi's in Bi₂Se₃ by over half."], "caution": "Some of these results are doubtful; see the notes after them.", "values": {"sites": {"Ba1": {"Vzz_1e21_V_per_m2": 3.58, "asymmetry": 0.49, "isotope": "137Ba", "quadrupole_coupling_size_MHz": 20.4, "highest_NQR_line_MHz": 10.6}, "Ba2": {"Vzz_1e21_V_per_m2": -4.07, "asymmetry": 0.91, "isotope": "137Ba", "quadrupole_coupling_size_MHz": 23.2, "highest_NQR_line_MHz": 13.1}, "In": {"Vzz_1e21_V_per_m2": -5.45, "asymmetry": 0.92, "isotope": "115In", "quadrupole_coupling_size_MHz": 102, "highest_NQR_line_MHz": 15.7}, "Bi1": {"Vzz_1e21_V_per_m2": 78.5, "asymmetry": 0.1, "Vzz_axis": "along c", "isotope": "209Bi", "quadrupole_coupling_size_MHz": 801, "highest_NQR_line_MHz": 133}, "Bi2": {"Vzz_1e21_V_per_m2": -64.9, "asymmetry": 0.63, "Vzz_axis": "along c", "isotope": "209Bi", "quadrupole_coupling_size_MHz": 663, "highest_NQR_line_MHz": 107}}}, "structure": {"cell": {"a": 4.775, "b": 9.809, "c": 16.473}, "sites": [["Ba", "2a", 0, 0, 0], ["Ba", "4j", 0.5, 0, 0.386], ["In", "8l", 0, 0.295, 0.3197], ["Bi", "4h", 0, 0.2216, 0.5], ["Bi", "4i", 0, 0, 0.219]], "relaxed_in": "r²SCAN+rVV10", "starting_structure": "a calculated one from the Alexandria database"}, "ground_state": {"method": "r²SCAN+rVV10", "program": "dft", "energy_above_hull_meV_per_atom": 37, "magnetic_order": "none"}, "notes_on_the_results": {"notes": ["By Löwdin's projections, Bi1's p orbital along the axis of Vzz holds 0.97 electrons, and the two across it 1.34 each on average; Bi2's p orbital along the axis of Vzz holds 1.29 electrons, and the two across it 1.01 each on average. These counts move charge from anions to cations, so they compare only between sites with like neighbours, and to about 0.03 electron. In our tests such counts followed large changes of a gradient, but not always those of about 10%.", "At Ba1, Ba2 and In, a coarser mesh of k-points may change the gradient by up to a quarter, or by 0.04 × 10²¹ V/m² where it is small.", "Where the asymmetry is near 1, Vzz's sign and axis say little."]}, "run_times": {"this_property": ["r²SCAN+rVV10 single point with electric field gradients, 2 runs (11 atoms, 800 eV cutoff): 42 s (225 k-points) and 77 s (540 k-points) on 16 vCPUs (AMD EPYC).", "r²SCAN+rVV10 single point (11 atoms, 225 k-points): 21 s on 16 vCPUs (AMD EPYC).", "Together these used 37 vCPU-minutes."]}}